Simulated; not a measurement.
{"formula": "CaScSi2", "space_group": "Amm2", "property": "electric field gradients and quadrupole couplings", "method": {"name": "r²SCAN", "program": "dft", "known_error": "In our tests on 74 crystals, 83 quadrupole couplings of various elements lay typically 10% from the measured ones, and within 25% four times in five, though small ones can be far off."}, "notes": ["The gradients are for atoms at rest. Vzz is the tensor's principal value of largest size. A coupling is the size of eQVzz/h, for the isotope's tabulated quadrupole moment Q (Stone, IAEA, INDC(NDS)-0833, 2021). A site's number counts its element's sites in the structure's order."], "caution": "Some of these results are doubtful; see the notes after them.", "values": {"sites": {"Ca": {"Vzz_1e21_V_per_m2": 0.63, "asymmetry": 0.23, "isotope": "43Ca", "quadrupole_coupling_size_MHz": 0.623, "highest_NQR_line_MHz": 0.133}, "Sc": {"Vzz_1e21_V_per_m2": 0.92, "asymmetry": 0.62, "Vzz_axis": "along c (towards a neighbouring Si)", "isotope": "45Sc", "quadrupole_coupling_size_MHz": 4.9, "highest_NQR_line_MHz": 1.01}, "Si1": {"Vzz_1e21_V_per_m2": -1.94, "asymmetry": 0.62}, "Si2": {"Vzz_1e21_V_per_m2": -3.13, "asymmetry": 0.55}}}, "structure": {"cell": {"a": 3.758, "b": 4.215, "c": 10.439}, "sites": [["Ca", "2a", 0, 0, 0], ["Sc", "2b", 0.5, 0, 0.2772], ["Si", "2a", 0, 0, 0.7228], ["Si", "2b", 0.5, 0, 0.5763]], "relaxed_in": "r²SCAN", "starting_structure": "a calculated one from the Open Quantum Materials Database"}, "ground_state": {"method": "r²SCAN", "program": "dft", "energy_above_hull_meV_per_atom": 107, "magnetic_order": "none"}, "notes_on_the_results": {"notes": ["At Ca, Si1 and Si2, a coarser mesh of k-points may change the gradient by up to a quarter, or by 0.04 × 10²¹ V/m² where it is small."]}, "run_times": {"this_property": ["r²SCAN single point with electric field gradients, 2 runs (4 atoms): 17 s (4,896 k-points) and 42 s (12,342 k-points) on 16 vCPUs (Intel Xeon)."]}}